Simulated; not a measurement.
{"material": "amorphous Nb₇₄Te₂₆ oxide", "family": "optical oxide films and glasses", "design": {"base": "Nb", "second": "Te", "second_percent": 26, "third": null, "third_percent": 0, "fourth": null, "fourth_percent": 0}, "nominal_atomic_percent": {"Nb": 21.96, "O": 70.33, "Te": 7.72}, "method": "The learned potential PET-MAD-S 1.6 cooled 6 melts of about 100 atoms (starting temperature 3000 to 3600 K) at 66 to 79 K/ps, with its pressure corrected to DFT's, to 45% of their starting temperature, and then to 300 K in a few ps. r²SCAN+rVV10 then relaxed each glass's atoms and volume at 0 K. Springs kept the hot anions from pairing. So fast a quench leaves more disorder than a real glass has, and the composition may really crystallise or unmix. VASP then calculated the cells in r²SCAN+rVV10 at one k-point, without spin. A cell counts as relaxed if no force is over 0.15 eV/Å. A learned potential proposes how the ions follow a strain or a field, and directions in which it slides are pinned. That can leave one cell's modulus a fifth too high. The moduli are Voigt's averages, an upper bound. Neighbours are counted within 1.32 times the cation's usual distance to its three nearest anions, and their means are over the cations. The mean bond length averages each kind of bond's median. The formation energy is from the elements' crystals and molecules, whose runs had their own cutoff and k-meshes, with no correction. The electrons' responses are plain r²SCAN's. The spectrum is of independent electrons on a finer mesh, with the empty bands raised by HSE06's shift. Tauc's line is fitted where α is 30,000 to 200,000 per cm, and no gap is given where it ends well below the cells' lowest transitions. The index is at 633 nm, from ε∞ in a finite field, with that spectrum's dispersion.", "check_against_measurements": {"summary": "Against measurements on dense films and bulk glasses of oxides and oxynitrides, this method's mean error, and its root-mean-square error in a change, were: density 1% low and 5% (45 cases); Young's modulus 18% low and 21% (29 cases); index 1% high and 3% (34 cases); dielectric constant κ 3% low and 37% (76 cases); Tauc gap 13% low and 23% (31 cases, and 1 with no value). Over amorphous materials of all sorts, they were 1% high and 2% for 50 bond lengths, and 1% high and 13% for 53 coordination numbers. No formation energy or thermal conductivity was compared.", "properties": {"density": {"bar": "met", "least_change_taken_as_resolved": "12%"}, "Young's modulus": {"bar": "missed, with an error in a change of 21% (23% among films), against a bar of 11% and 64% for predicting no change", "least_change_taken_as_resolved": "26%"}, "refractive index": {"bar": "missed, with an error in a change of 4.1% among films, against a bar of 3.5% and 19% for predicting no change", "least_change_taken_as_resolved": "7%"}, "dielectric constant κ": {"bar": "missed, with an error in a change of 37% (45% among films), against a bar of 15% and 90% for predicting no change", "least_change_taken_as_resolved": "57%"}, "Tauc gap": {"bar": "missed, with an error in a change of 23%, against a bar of 9% and 39% for predicting no change", "least_change_taken_as_resolved": "26%"}, "mean bond length": {"bar": "missed, with an error in a change of 2.7% among films, against a bar of 2% and 22% for predicting no change", "least_change_taken_as_resolved": "4%"}, "mean coordination number": {"bar": "missed, with an error in a change of 13% (15% among films), against a bar of 10% and 69% for predicting no change", "least_change_taken_as_resolved": "17%"}}}, "density_g_per_cm3": {"mean": 4.559, "standard_error": 0.086, "cells": 6}, "youngs_modulus_gpa": {"mean": 61.914, "standard_error": 2.685, "cells": 6}, "refractive_index": {"mean": 2.155, "standard_error": 0.028, "cells": 4}, "static_dielectric_constant": {"mean": 25.721, "standard_error": 1.081, "cells": 4}, "tauc_gap_ev": {"mean": 3.837, "standard_error": 0.098, "cells": 4}, "mean_coordination": {"mean": 5.101, "standard_error": 0.058, "cells": 6}, "mean_bond_length_angstrom": {"mean": 1.954, "standard_error": 0.006, "cells": 6}, "formation_energy_ev_per_atom": {"mean": -2.439, "standard_error": 0.008, "cells": 6}, "reuss_lower_bound_on_youngs_modulus_gpa": 55.601, "neighbours": {"Nb": {"O": {"number": 5.561, "median_distance_angstrom": 1.961}}, "O": {"Nb": {"number": 1.731, "median_distance_angstrom": 1.961}, "Te": {"number": 0.422, "median_distance_angstrom": 1.922}}, "Te": {"O": {"number": 3.809, "median_distance_angstrom": 1.922}}}, "spectrum": {"note": "Near and below the gap it includes the defect states that so fast a quench leaves.", "photon_energy_ev": [2.8, 3.3, 3.8, 4.3, 4.8, 5.3, 5.8, 6.3, 6.8], "epsilon_2": [0.0, 0.0, 0.072, 0.522, 2.055, 4.413, 5.84, 5.917, 5.481]}, "notes_on_the_results": {"remarks": ["HSE06's highest filled and lowest empty levels at Γ, which may be a defect's, lie 3.98, 3.59, 3.62, 3.83 eV apart in the cells. It puts the six levels on each side of the gap 0.98 eV further apart, on average, than r²SCAN does.", "Tauc's line is fitted to the cells' mean r²SCAN spectrum of independent electrons, raised by that much, where α is 30,000 to 200,000 cm⁻¹. α first reaches 10,000 cm⁻¹ at 3.95 eV and 100,000 cm⁻¹ at 4.60 eV.", "The cells' own indices are 2.108, 2.143, 2.130, 2.236, and those cells' mean density is 4.501 g/cm³."]}, "run_times": ["melt and quench on the learned potential PET-MAD-S 1.6 (with VASP's single points, to correct its pressure), 6 runs (98 to 101 atoms): 7,244 to 8,759 s each on 4 vCPUs (AMD EPYC).", "r²SCAN+rVV10 relaxation in VASP, 6 runs (98 to 101 atoms): 591 to 1,454 s each on 16 vCPUs (AMD EPYC, Intel Xeon).", "r²SCAN response to a field in VASP, 4 runs (98 to 101 atoms): 3,383 to 5,213 s each on 16 vCPUs (AMD EPYC).", "r²SCAN response to a field in VASP (again, by damped steps, as the Born charges had missed their sum rule), 2 runs (101 atoms): 5,573 to 8,773 s each on 16 vCPUs (AMD EPYC, Intel Xeon).", "r²SCAN+rVV10 force constants in VASP, 4 runs (98 to 101 atoms): 537 to 1,259 s each on 16 vCPUs (AMD EPYC, Intel Xeon).", "r²SCAN+rVV10 elastic constants in VASP, 6 runs (98 to 101 atoms): 1,009 to 1,679 s each on 16 vCPUs (AMD EPYC, Intel Xeon).", "HSE06 levels in VASP, 4 runs (98 to 101 atoms): 355 to 476 s each on 16 vCPUs (AMD EPYC).", "r²SCAN optical spectrum in VASP, 4 runs (98 to 101 atoms): 955 to 1,503 s each on 16 vCPUs (AMD EPYC, Intel Xeon)."]}